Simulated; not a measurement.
{"formula": "Bi6SeO12", "space_group": "R-3", "property": "surface energy and band edges", "of": {"face": "(1 0 -1 1)", "terminations": ["half a plane of O, with O at 0.39 Å and Se at 0.48 Å beneath it as cut", "half a plane of O, with Bi at 0.49 Å beneath it as cut"]}, "method": {"name": "r²SCAN on a slab", "program": "dft"}, "notes": ["The cut leaves half of one plane on each side, and a face that ends in a whole plane can have very different values.", "The slab's two sides differ, so its energy and stress are their means, and any pair of numbers is in the order of the terminations.", "The slab is bare and stoichiometric. A learned potential (PET-OMat) chose its cut.", "The values leave out spin–orbit coupling.", "The remaining notes are on the crystal's structure and ground state.", "With spin–orbit coupling a gap in r²SCAN is usually too narrow, so it needn't be nearer the real one than the gap without."], "caution": "Some of these results are doubtful; see the notes after them.", "values": {"mean_surface_energy_J_per_m2": null, "ionisation_energy_eV": null, "electron_affinity_eV": null}, "structure": {"cell": {"a": 10.412, "c": 9.186}, "sites": [["Bi", "18f", 0.0471, 0.2372, 0.6597], ["Se", "3a", 0, 0, 0], ["O", "18f", 0.0363, 0.161, 0.8894], ["O", "18f", 0.0399, 0.203, 0.3922]], "relaxed_in": "r²SCAN", "starting_structure": "a calculated one from the Alexandria database", "slab": {"atoms": 114, "thickness_A": 19.3, "surface_cell": {"a": 6.75, "b": 13.49, "gamma": 79.0}}}, "ground_state": {"method": "r²SCAN", "program": "dft", "energy_above_hull_meV_per_atom": 103, "magnetic_order": "none"}, "notes_on_the_results": {"notes": ["As cut, the slab has an electric field inside, from a polar cut or from charge that passes between its sides, and it wasn't relaxed. Another termination of this face needn't have one. Such a field tilts a slab's levels, and makes its energy depend on its thickness. So its figures are unreliable, and none is given as a value.", "The cut breaks 7.8 Bi–O (2.24 to 2.67 Å) and 3.4 Se–O (1.83 Å) bonds per nm², besides 9.0 Bi–O (2.91 to 2.92 Å) contacts, for the two new faces together.", "The remaining notes are on the crystal's structure and ground state.", "Without spin–orbit coupling, a wide gap in r²SCAN of an oxide of Bi is typically within about 10% of the measured edge of absorption."], "on_the_method": {"known_error": "None applies, since it gives no value."}}, "run_times": {"this_property": ["The learned potential PET-OMat, first guess at the structure, which DFT may not use (19 atoms): 12 s on 4 vCPUs (Intel Xeon).", "The learned potential PET-OMat, screening and relaxations of candidate slabs, 3 runs (at most 128 atoms): from 3.8 min (1 face) to 11 min (14 faces) on 16 vCPUs (AMD EPYC), summing to 19 min.", "r²SCAN relaxation in a fixed cell (57 atoms, 6 k-points, cell with vacuum, 10 steps): 2.9 min on 16 vCPUs (Intel Xeon).", "r²SCAN relaxation in a fixed cell (114 atoms, 3 k-points, cell with vacuum, 10 steps): 6 s on one H100 GPU.", "r²SCAN single point, 4 runs: from 11 s (19 atoms, 45 k-points) to 69 s (57 atoms, 9 k-points, cell with vacuum) on 4 vCPUs, summing to 2.6 min.", "r²SCAN single point (114 atoms, 3 k-points, cell with vacuum): 60 s on 16 vCPUs (AMD EPYC).", "r²SCAN relaxation in a fixed cell, 6 runs (cell with vacuum): from 33 s (76 atoms, 6 k-points, 5 steps) to 3.9 min (171 atoms, 3 k-points, 14 steps) on 16 vCPUs (AMD EPYC), summing to 11 min.", "r²SCAN single point, 16 runs: from 12 s (57 atoms, 4 k-points, cell with vacuum) to 10 min (114 atoms, 45 k-points, cell with vacuum) on 16 vCPUs (AMD EPYC), summing to 40 min.", "r²SCAN single point (19 atoms, 36 k-points): 16 s on 4 vCPUs (AMD EPYC).", "r²SCAN single point with band energies, 2 runs (cell with vacuum): 58 s (76 atoms, 9 k-points, bands at 20 k-points) and 2.9 min (171 atoms, 3 k-points, bands at 11 k-points) on 16 vCPUs (AMD EPYC).", "r²SCAN single point with band energies, 2 runs (19 atoms, bands at 1 k-point): 8 s (3×3×3 k-mesh) and 11 s (54 k-points) on 4 vCPUs (AMD EPYC).", "HSE06 single point with band energies (19 atoms, 54 k-points, bands at 2 k-points): 29 s on 16 vCPUs (AMD EPYC).", "HSE06 single point, 3 runs (cell with vacuum): from 74 s (57 atoms, 4 k-points) to 3.0 min (114 atoms, 2 k-points) on 16 vCPUs (AMD EPYC), summing to 5.8 min.", "Together these used 23 vCPU-hours and 6 s of an H100.", "These runs were for 6 cuts of its faces together."]}}